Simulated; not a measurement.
{"material": "amorphous Lu₀.₈Nb₀.₂O₁.₇ on Ge", "family": "amorphous insulators on silicon, germanium and other cubic channels", "design": {"channel": "Ge", "host": "Lu", "guest": "Nb", "share": 0.2, "nitrogen": 0}, "what": "one cell of amorphous Lu₀.₈Nb₀.₂O₁.₇", "formula": "Lu29Nb7O61", "method": "Quenched from the melt with the learned potential PET-MAD, which also gave the vibrations, and relaxed with its cell in r²SCAN (our DFT code). The gap with vibrations is from one snapshot, so its difference from the gap at rest is noisy. A gap is at Γ. It passes over one filled level for every 20 anions, and up to as many empty ones that are spread over fewer than ten atoms. The optical permittivity is from r²SCAN in VASP.", "check_against_measurements": {"summary": "This method failed its check, against internal photoemission from one group on 12 channels and photoemission from seven groups on silicon. Between channels, a change in the insulator's conduction edge over the channel's valence edge was 0.68 eV off (root mean square), where 0.5 was allowed and predicting no change gives 0.70. A change of insulator was 0.69 eV off for electrons, against 0.64, and 0.87 for holes, against 0.92. Without silica, both were about twice as far off as predicting no change. Against internal photoemission, the conduction edges of insulators other than silica lay 0.5 eV too low on silicon, on average, and 0.5 eV too high on germanium. Barriers for holes were 0.7 eV too high on average, and Al₂O₃'s and HfO₂'s on silicon 0.9 to 2.3 eV too high. Nine of the alloy channels weren't compared, SiGe among them. The channel's gap, which the barrier for electrons subtracts, is unchecked, as are the density, the permittivity and the bonds.", "properties": {}}, "caveats": ["By our own rule, a cell is partly crystallised if its cations' strongest Bragg peak is over half a perfect crystal's. Glassy ones have 0.15 to 0.4 of it, and some lie between.", "The hybrid's gaps of these glasses can miss those of real films by about 2 eV either way. Silica's is 9.9 eV against a measured 8.9 (Afanas'ev and Stesmans, 2000)."], "quench_ps": 13.8, "partly_crystallised": false, "density_g_cm3": 7.771, "optical_permittivity_zz": 3.664, "gap_ev": {"r2scan": 3.623, "hse06": 4.821, "dielectric_dependent_pbe0": 5.789, "dielectric_dependent_pbe0_with_vibrations": 5.399}, "cations": {"Lu": {"anions_around": 6.034, "median_bond_angstrom": 2.205}, "Nb": {"anions_around": 5.286, "median_bond_angstrom": 1.945}}, "largest_force_left_ev_angstrom": 0.037, "structure_from_learned_potential": {"lattice_angstrom": [[11.263, 0.0, 0.0], [0.0, 11.263, 0.0], [0.0, 0.0, 11.263]], "sites_fractional": [["O", 0.5224, 0.8504, 0.6692], ["Lu", 0.5001, 0.645, 0.2487], ["Lu", 0.9894, 0.6419, 0.4282], ["Lu", 0.6674, 0.523, 0.8828], ["O", 0.3654, 0.8259, 0.423], ["O", 0.0441, 0.4526, 0.3768], ["O", 0.81, 0.1682, 0.0091], ["Lu", 0.618, 0.2096, 0.6237], ["O", 0.3851, 0.2079, 0.439], ["Lu", 0.9412, 0.1973, 0.6092], ["O", 0.2482, 0.7574, 0.9139], ["Nb", 0.8653, 0.8259, 0.936], ["Lu", 0.0467, 0.9108, 0.2854], ["O", 0.3167, 0.3364, 0.9913], ["O", 0.4583, 0.9249, 0.9383], ["O", 0.0294, 0.2986, 0.0005], ["O", 0.1706, 0.2646, 0.2058], ["Lu", 0.5147, 0.35, 0.0561], ["O", 0.9818, 0.4021, 0.6266], ["O", 0.6121, 0.7536, 0.3941], ["O", 0.2981, 0.0146, 0.6678], ["Lu", 0.9461, 0.8798, 0.5962], ["O", 0.8795, 0.8928, 0.7908], ["Lu", 0.7938, 0.089, 0.8175], ["O", 0.0071, 0.7317, 0.9609], ["Lu", 0.7672, 0.7786, 0.2971], ["Lu", 0.2996, 0.1465, 0.2799], ["O", 0.7388, 0.9398, 0.9825], ["O", 0.6208, 0.0821, 0.7713], ["Nb", 0.19, 0.7059, 0.767], ["O", 0.5183, 0.4085, 0.8735], ["O", 0.0861, 0.8081, 0.4495], ["O", 0.0718, 0.5963, 0.7748], ["O", 0.9674, 0.7146, 0.2437], ["Lu", 0.3002, 0.9008, 0.0432], ["Lu", 0.5871, 0.805, 0.0083], ["O", 0.8486, 0.4469, 0.8749], ["O", 0.9393, 0.0883, 0.2348], ["O", 0.1483, 0.5846, 0.529], ["Lu", 0.4694, 0.3748, 0.3955], ["O", 0.5302, 0.6659, 0.8961], ["O", 0.8787, 0.8958, 0.3997], ["O", 0.4456, 0.5123, 0.112], ["Lu", 0.193, 0.1927, 0.0063], ["Lu", 0.4623, 0.0011, 0.7716], ["Lu", 0.3635, 0.616, 0.979], ["Lu", 0.5303, 0.8904, 0.4888], ["O", 0.787, 0.2427, 0.7086], ["O", 0.2116, 0.1982, 0.7948], ["Lu", 0.4799, 0.6711, 0.7097], ["O", 0.3441, 0.5215, 0.3342], ["O", 0.9369, 0.53, 0.0893], ["O", 0.8356, 0.0341, 0.5982], ["O", 0.7608, 0.7041, 0.9243], ["O", 0.8716, 0.2203, 0.437], ["Lu", 0.663, 0.5477, 0.5043], ["Lu", 0.7813, 0.0609, 0.4159], ["Nb", 0.8261, 0.0419, 0.1189], ["O", 0.1115, 0.8538, 0.7212], ["O", 0.6939, 0.5686, 0.6967], ["O", 0.3057, 0.0756, 0.1088], ["O", 0.9283, 0.908, 0.0905], ["O", 0.303, 0.7409, 0.6425], ["Lu", 0.3509, 0.3658, 0.7976], ["Nb", 0.062, 0.6746, 0.1064], ["Lu", 0.7609, 0.5074, 0.2152], ["O", 0.1549, 0.8087, 0.1521], ["O", 0.4256, 0.2976, 0.2215], ["O", 0.4258, 0.7578, 0.1091], ["O", 0.7146, 0.9869, 0.2285], ["O", 0.1906, 0.5699, 0.0907], ["O", 0.6701, 0.6892, 0.158], ["O", 0.6138, 0.3663, 0.516], ["O", 0.8611, 0.3408, 0.1945], ["O", 0.2642, 0.3862, 0.6147], ["O", 0.9896, 0.1126, 0.7951], ["Lu", 0.8974, 0.5479, 0.7174], ["Lu", 0.9985, 0.2728, 0.308], ["Lu", 0.2854, 0.194, 0.5888], ["Nb", 0.1367, 0.0445, 0.7696], ["O", 0.906, 0.6895, 0.5915], ["O", 0.1879, 0.014, 0.3582], ["O", 0.173, 0.9997, 0.9263], ["O", 0.0825, 0.0425, 0.5964], ["O", 0.324, 0.5676, 0.7963], ["O", 0.438, 0.2226, 0.699], ["Lu", 0.278, 0.4227, 0.1807], ["Lu", 0.3157, 0.6489, 0.473], ["O", 0.6957, 0.4221, 0.0515], ["Lu", 0.222, 0.9135, 0.5196], ["O", 0.608, 0.0623, 0.4879], ["Nb", 0.8918, 0.3771, 0.0246], ["Nb", 0.1171, 0.4172, 0.5335], ["O", 0.6004, 0.4933, 0.3122], ["O", 0.8075, 0.6021, 0.3763], ["O", 0.1201, 0.2552, 0.48], ["O", 0.4784, 0.586, 0.5402]]}, "structure_after_r2scan": {"lattice_angstrom": [[11.429, -0.019, -0.033], [-0.019, 10.992, -0.043], [-0.033, -0.043, 11.398]], "sites_fractional": [["O", 0.5238, 0.8525, 0.6711], ["Lu", 0.5078, 0.654, 0.2464], ["Lu", 0.9874, 0.6369, 0.431], ["Lu", 0.6655, 0.5197, 0.8856], ["O", 0.3623, 0.8195, 0.4228], ["O", 0.049, 0.4502, 0.3788], ["O", 0.8293, 0.1822, 0.9977], ["Lu", 0.6166, 0.2144, 0.6306], ["O", 0.3839, 0.2053, 0.4365], ["Lu", 0.9435, 0.195, 0.6049], ["O", 0.2438, 0.7493, 0.9136], ["Nb", 0.8589, 0.8261, 0.9436], ["Lu", 0.0453, 0.9111, 0.2863], ["O", 0.3161, 0.3408, 0.9942], ["O", 0.4508, 0.9288, 0.9316], ["O", 0.0391, 0.3106, 0.0013], ["O", 0.1756, 0.2637, 0.2089], ["Lu", 0.5128, 0.3444, 0.0561], ["O", 0.9806, 0.4013, 0.6231], ["O", 0.6185, 0.7792, 0.3708], ["O", 0.2931, 0.0131, 0.6691], ["Lu", 0.9434, 0.8757, 0.602], ["O", 0.8844, 0.8946, 0.8001], ["Lu", 0.7983, 0.0888, 0.8116], ["O", 0.9992, 0.7351, 0.9675], ["Lu", 0.7809, 0.7762, 0.2801], ["Lu", 0.3003, 0.1392, 0.2782], ["O", 0.7405, 0.9567, 0.9823], ["O", 0.622, 0.089, 0.7802], ["Nb", 0.1901, 0.6989, 0.766], ["O", 0.5151, 0.405, 0.8757], ["O", 0.0719, 0.8117, 0.4586], ["O", 0.0698, 0.5907, 0.7729], ["O", 0.9805, 0.7097, 0.2537], ["Lu", 0.2929, 0.8971, 0.0386], ["Lu", 0.582, 0.8118, 0.0028], ["O", 0.849, 0.4493, 0.8828], ["O", 0.9704, 0.0869, 0.204], ["O", 0.1506, 0.5877, 0.529], ["Lu", 0.4778, 0.3672, 0.3861], ["O", 0.5276, 0.6645, 0.8966], ["O", 0.8721, 0.9031, 0.3899], ["O", 0.4465, 0.5121, 0.1156], ["Lu", 0.1925, 0.1928, 0.0073], ["Lu", 0.4618, 0.0085, 0.7681], ["Lu", 0.3642, 0.6089, 0.9784], ["Lu", 0.5264, 0.885, 0.4895], ["O", 0.7895, 0.2474, 0.702], ["O", 0.2185, 0.1974, 0.8034], ["Lu", 0.4806, 0.6724, 0.7122], ["O", 0.351, 0.5119, 0.3399], ["O", 0.9328, 0.5336, 0.0957], ["O", 0.8315, 0.0299, 0.6039], ["O", 0.7515, 0.7079, 0.9199], ["O", 0.8798, 0.208, 0.4294], ["Lu", 0.671, 0.5489, 0.5062], ["Lu", 0.7692, 0.0595, 0.423], ["Nb", 0.8302, 0.0574, 0.1178], ["O", 0.112, 0.8487, 0.7215], ["O", 0.6936, 0.559, 0.7003], ["O", 0.3048, 0.0734, 0.1062], ["O", 0.8848, 0.8834, 0.122], ["O", 0.3048, 0.7373, 0.6446], ["Lu", 0.3491, 0.3599, 0.8005], ["Nb", 0.0573, 0.6687, 0.109], ["Lu", 0.7581, 0.4983, 0.2114], ["O", 0.1459, 0.8168, 0.1468], ["O", 0.4295, 0.2885, 0.2179], ["O", 0.4262, 0.7616, 0.105], ["O", 0.7177, 0.0604, 0.228], ["O", 0.1909, 0.5707, 0.0962], ["O", 0.6678, 0.6877, 0.1494], ["O", 0.6152, 0.3668, 0.5142], ["O", 0.8666, 0.3344, 0.1926], ["O", 0.2623, 0.3861, 0.618], ["O", 0.9939, 0.1231, 0.7895], ["Lu", 0.8944, 0.5411, 0.721], ["Lu", 0.005, 0.2677, 0.3054], ["Lu", 0.2855, 0.1919, 0.5831], ["Nb", 0.136, 0.0443, 0.7704], ["O", 0.8956, 0.6812, 0.5907], ["O", 0.1898, 0.0107, 0.3638], ["O", 0.161, 0.9986, 0.9281], ["O", 0.079, 0.0388, 0.5987], ["O", 0.3246, 0.5627, 0.7953], ["O", 0.4363, 0.2189, 0.6972], ["Lu", 0.2814, 0.4233, 0.1834], ["Lu", 0.3229, 0.6407, 0.4765], ["O", 0.691, 0.4145, 0.0519], ["Lu", 0.2168, 0.9063, 0.5231], ["O", 0.5994, 0.063, 0.4994], ["Nb", 0.8937, 0.3664, 0.0224], ["Nb", 0.1177, 0.4166, 0.536], ["O", 0.6028, 0.4957, 0.3125], ["O", 0.8075, 0.6032, 0.3693], ["O", 0.1203, 0.2513, 0.482], ["O", 0.4956, 0.6075, 0.5359]]}, "run_times": ["r²SCAN and HSE06 on the channel's crystal in our DFT code (8 atoms): 44 s on 16 vCPUs (Intel Xeon).", "melt, quench and vibrations of the glass with PET-MAD, 6 runs (97 atoms): 1,329 to 2,010 s each on 4 vCPUs (AMD EPYC).", "r²SCAN relaxation of the glass in our DFT code, 6 runs (97 atoms): 273 to 739 s each on 16 vCPUs (AMD EPYC, Intel Xeon).", "levels of the glass in our DFT code, once with HSE06 and twice with dielectric-dependent PBE0, 6 runs (97 atoms): 426 to 584 s each on 16 vCPUs (AMD EPYC).", "melt and quench of the insulator on the channel with PET-MAD, 10 runs (223 atoms): 805 to 1,343 s each on 16 vCPUs (AMD EPYC).", "r²SCAN relaxation of the stack in our DFT code, 10 runs (223 atoms): 290 to 1,393 s each on 16 vCPUs (AMD EPYC, Intel Xeon)."]}